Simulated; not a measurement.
{"formula": "RbAl(NH2)4", "space_group": "P4/n", "property": "Bader charges", "method": {"name": "r²SCAN+rVV10, with Bader's analysis of the density", "program": "our DFT code", "known_error": "In our tests on over 100 crystals, our DFT code's and VASP's mean charges of an element differed by 0.01 e in the median, and by about 0.3 e at most, in perchlorates, where our DFT code's match a calculation with all the electrons."}, "notes": ["A Bader charge is not an oxidation state: in a salt it's usually smaller, and in an alloy it also counts how the atoms share the space.", "Our own script averages the atoms' charges, and gives any maximum of the density on a bond between two like atoms of a non-metal or metalloid to those atoms.", "The remaining notes are on the crystal's structure and ground state.", "A crystal with this formula and space group has been made, but this one began from another, predicted structure, and needn't have the same arrangement of atoms.", "The gap in r²SCAN+rVV10 is typically 20 to 30% too narrow, by our tests."], "caution": "The crystal's structure or ground state is in some doubt; see the notes after the results.", "values": {"mean_charges_e": {"Rb": 0.85, "Al": 2.51, "N": -1.58, "H": 0.37}, "mean_basin_volumes_Å3": {"Rb": 26.0, "Al": 3.8, "N": 18.0, "H": 3.4}}, "structure": {"origin_choice": 2, "cell": {"a": 7.239, "c": 4.94}, "sites": [["Rb", "2c", 0.25, 0.25, 0.3114], ["Al", "2a", 0.25, 0.75, 0], ["N", "8g", 0.0739, 0.6592, 0.2386], ["H", "8g", 0.0405, 0.4149, 0.8109], ["H", "8g", 0.1173, 0.8854, 0.5744]], "relaxed_in": "r²SCAN+rVV10", "starting_structure": "a calculated one from the Materials Project"}, "ground_state": {"method": "r²SCAN+rVV10", "program": "our DFT code", "energy_above_hull_meV_per_atom": 0, "magnetic_order": "none"}, "notes_on_the_results": {"notes": ["The remaining notes are on the crystal's structure and ground state.", "The crystal's relaxation moved far from the starting structure.", "The crystal's strongest bonds, judged by their lengths, formed layers before its relaxation, and now form a three-dimensional network."]}, "run_times": {"this_property": ["Our DFT code, r²SCAN+rVV10 single point with Bader charges (28 atoms, 144 k-points): 12 s on 16 vCPUs (Intel Xeon)."]}}